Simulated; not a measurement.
{"formula": "Sr2ZrTiO6", "space_group": "Fm-3m", "property": "elastic stiffness", "method": {"name": "r²SCAN, from the stresses under strains of about 1% with the atoms relaxed, at 0 K", "program": "dft", "known_error": "In our tests of r²SCAN on semiconductors and insulators without moments, the bulk modulus was typically 6% from the measured one (167 crystals), and the shear modulus 4%, mostly too high (57)."}, "notes": ["The constants are the independent ones, in Voigt's notation.", "The first three moduli are a polycrystal's, as Hill's means of Reuss's and Voigt's bounds, and they give the sound speeds and the Debye temperature. The hydrostatic bulk modulus is a single crystal's, in the limit of zero pressure. The minimum conductivity is Cahill's estimate of what vibrations alone would carry in the same solid fully disordered, at high temperature, and isn't the crystal's.", "An elastically stable crystal can still have unstable vibrations.", "The remaining notes are on the crystal's structure and ground state.", "The gap in r²SCAN is typically 20 to 30% too narrow, by our tests."], "values": {"bulk_modulus_GPa": 178, "shear_modulus_GPa": 105, "young_modulus_GPa": 262, "poisson_ratio": 0.25, "elastically_stable": true, "elastic_constants_GPa": {"C11": 345, "C12": 93.7, "C44": 92.6}, "density_g_per_cm3": 5.23, "hydrostatic_bulk_modulus_GPa": 178, "bulk_modulus_bounds_GPa": [178, 178], "shear_modulus_bounds_GPa": [104, 106], "universal_anisotropy_index": 0.11, "bulk_over_shear_modulus": 1.7, "young_moduli_along_x_y_z_GPa": [305, 305, 305], "linear_compressibilities_along_x_y_z_per_TPa": [1.88, 1.88, 1.88], "longitudinal_sound_speed_km_per_s": 7.79, "transverse_sound_speed_km_per_s": 4.48, "mean_sound_speed_km_per_s": 4.97, "debye_temperature_K": 629, "minimum_lattice_thermal_conductivity_W_per_m_K": 1.7}, "structure": {"cell": {"a": 8.049}, "sites": [["Sr", "8c", 0.25, 0.25, 0.25], ["Zr", "4a", 0, 0, 0], ["Ti", "4b", 0.5, 0.5, 0.5], ["O", "24e", 0.2574, 0, 0]], "relaxed_in": "r²SCAN", "starting_structure": "a calculated one from the Materials Project"}, "ground_state": {"method": "r²SCAN", "program": "dft", "energy_above_hull_meV_per_atom": 27, "magnetic_order": "none"}, "notes_on_the_results": {"notes": ["The remaining notes are on the crystal's structure and ground state.", "Another structure of this formula, one from the Materials Project in space group I4/m, lies 13 meV per atom below the crystal."]}, "run_times": {"this_property": ["r²SCAN relaxation in a fixed cell for the elastic constants, 2 runs (10 atoms, 5×5×5 k-mesh, 4 steps): 16 s each on 4 vCPUs (Intel Xeon)."]}}